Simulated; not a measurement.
{"formula": "Ti2Pd9Au", "space_group": "P4/mmm", "property": "orbital make-up of the electronic states", "method": {"name": "r²SCAN, with Löwdin's projections of the states", "program": "our DFT code", "known_error": "In our tests on 61 crystals, our DFT code and VASP agreed within 0.05 eV on a centre and 1 point on a share nine times in ten, but another choice of orbitals often changes a share by 10 to 60% of itself, and typically moves a centre by 0.1 eV, or by 0.3 for an early metal's d and 0.7 for a metal's p."}, "notes": ["Our DFT code projects the states on free atoms' orbitals, made orthogonal by Löwdin's method, and our own script averages over energy, so counts and shares are approximate.", "A shell's centre is the mean energy of the middle 80% of its filled states, over all its element's atoms, and its marks are the means around their 10% and 90% points. Its count includes its share of the bonds, so a formally empty shell has one too.", "Energies are from the Fermi level, and states are counted down to −12 eV, or −17 for Ti 3d. A shell may have gaps between its marks, so its centre is a mean and needn't be a level. Weight in a distant band can pull a mark far out, and the centre too.", "Densities of states are of both spins, and are converged to about 5%, except beside narrow peaks and in dips. Those at the Fermi level are averaged over about 0.1 eV, so beside a steep edge they take in its tail.", "The rest of the states lies in shells that aren't named, such as most elements' outer s, or in no orbital, as between the atoms. Most metals' empty p shells aren't projected on, so their neighbours' counts and shares take in part of that weight.", "These states are calculated without spin–orbit coupling, which would split Au 5d."], "structure": {"cell": {"a": 3.916, "c": 11.779}, "sites": [["Ti", "2g", 0, 0, 0.3302], ["Pd", "1c", 0.5, 0.5, 0], ["Pd", "2e", 0, 0.5, 0.5], ["Pd", "2h", 0.5, 0.5, 0.3385], ["Pd", "4i", 0, 0.5, 0.1771], ["Au", "1a", 0, 0, 0]], "relaxed_in": "r²SCAN", "starting_structure": "a calculated one from the Alexandria database"}, "values": {"filled_shells": {"Ti 3d": {"electrons_per_atom": 2.6, "centre_eV": -2.57, "lower_mark_eV": -4.9, "upper_mark_eV": -0.5}, "Pd 4d": {"electrons_per_atom": 9.3, "centre_eV": -2.87, "lower_mark_eV": -4.9, "upper_mark_eV": -0.9}, "Au 5d": {"electrons_per_atom": 9.7, "centre_eV": -4.02, "lower_mark_eV": -5.4, "upper_mark_eV": -1.4}}, "states_at_the_fermi_level_per_eV_per_atom": 0.47, "mean_states_per_eV_per_atom_in_ranges_from_the_fermi_level": {"−1.5 to 0 eV": 1.19, "−0.3 to 0 eV": 0.75, "0 to 0.3 eV": 0.32, "0 to 1.5 eV": 0.79}, "shares_at_the_fermi_level_percent": {"Pd 4d": 68, "Ti 3d": 13, "Au 5d": 4, "the rest": 16}, "states_at_the_fermi_level_per_eV_per_atom_of_its_element": {"Ti 3d": 0.36, "Pd 4d": 0.42, "Au 5d": 0.2}}, "ground_state": {"method": "r²SCAN", "program": "our DFT code", "energy_above_hull_meV_per_atom": 0, "magnetic_order": "none"}, "notes_on_the_results": {"notes": ["Within 1.5 eV of the Fermi level the density of states, per eV and atom and averaged over about 0.1 eV, is highest (1.85) at +1.15 eV. Within 1.5 eV of the Fermi level it is lowest (0.18) at +0.75 eV."]}, "run_times": {"this_property": ["Our DFT code, r²SCAN single point with density of states (12 atoms, 243 k-points, 1,734-point k-mesh for the density of states): 21 s on 16 vCPUs (AMD EPYC)."]}}